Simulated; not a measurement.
{"series": "The ions of Ni(MeCp)X, in the gas", "what_changes": "the ligand X", "about": "These values are gathered from the members' own records, and the series may have further members that aren't given here. A pair of members is compared in the methods that have both. The methods disagree on it if two put it in opposite orders, each by more than any stated margin, and it's otherwise too close to tell if one is within that margin. Signs are counted likewise. A percentage is null where the mean size is within the margin. Agreement between methods doesn't show that they're right.", "quantities": [{"quantity": "the vertical ionisation energy, in eV", "methods_and_checks": ["Single points in PySCF, in a triple-zeta basis with diffuse functions (quadruple zeta for CCSD(T)), on ωB97X-D3(BJ) structures, with a shared spin–orbit shift and, unless the value is vertical, zero-point energy. A member may never have been made. The check that follows covers only the members that are marked as within it. On 24 measured vertical ionisation energies of transition metals' compounds (d⁰ and d¹⁰ halides and oxides, metallocenes and two carbonyls), ωB97M-V is off by a mean of 0.22 eV (2.3%), which passes the limit of 5% that was set beforehand, as do its trends."], "members": [{"member": "Ni(MeCp)2 (X = MeCp, methylcyclopentadienyl)", "note": "It's within the check. In the reference determinant of B2GP-PLYP-D3(BJ), Ni(MeCp)2⁺ at the neutral's structure is a mixture of spins (⟨S²⟩ is 1.40, against 0.75 for a pure doublet), which makes B2GP-PLYP-D3(BJ) less sure.", "ωB97M-V": 6.63, "PBE0-D3(BJ)": 6.47, "r²SCAN-D4": 6.13, "B2GP-PLYP-D3(BJ)": 6.65}, {"member": "Ni(MeCp)(allyl) (X = allyl, allyl)", "note": "The double hybrid lies 0.90 eV outside the other functionals' range for this value. Either side may be wrong, as where one determinant describes a species badly. In the reference determinant of B2GP-PLYP-D3(BJ), Ni(MeCp)(allyl)⁺ at the neutral's structure is a mixture of spins (⟨S²⟩ is 1.12, against 0.75 for a pure doublet), which makes B2GP-PLYP-D3(BJ) less sure.", "ωB97M-V": 6.84, "PBE0-D3(BJ)": 6.7, "r²SCAN-D4": 6.69, "B2GP-PLYP-D3(BJ)": 7.74}, {"member": "Ni(MeCp)H (X = H)", "note": "In ωB97M-V, Ni(MeCp)H⁺ at the neutral's structure is a mixture of spins (⟨S²⟩ is 1.13, against 0.75 for a pure doublet), and no energy is corrected for that.", "ωB97M-V": 8.12, "PBE0-D3(BJ)": 8.03, "r²SCAN-D4": 7.78, "B2GP-PLYP-D3(BJ)": 8.29, "CCSD(T)": 8.11}, {"member": "Ni(MeCp)F (X = F)", "note": "In ωB97M-V, Ni(MeCp)F⁺ at the neutral's structure is a mixture of spins (⟨S²⟩ is 1.28, against 0.75 for a pure doublet), and no energy is corrected for that.", "ωB97M-V": 8.57, "PBE0-D3(BJ)": 8.51, "r²SCAN-D4": 8.22, "B2GP-PLYP-D3(BJ)": 8.71, "CCSD(T)": 8.57}, {"member": "Ni(MeCp)(OH) (X = OH, hydroxo)", "note": "In ωB97M-V, Ni(MeCp)(OH)⁺ at the neutral's structure is a mixture of spins (⟨S²⟩ is 1.23, against 0.75 for a pure doublet), and no energy is corrected for that.", "ωB97M-V": 8.12, "PBE0-D3(BJ)": 8.02, "r²SCAN-D4": 7.67, "B2GP-PLYP-D3(BJ)": 8.3, "CCSD(T)": 8.08}], "agreement": {"margin": 0.05, "all methods": {"on_each_member's_sign": {"agree": 5, "disagree": 0}, "on_each_pair's_order": {"agree": 9, "disagree": 0, "too_close_to_tell": 1}}, "PBE0-D3(BJ) against ωB97M-V": {"on_each_member's_sign": {"agree": 5, "disagree": 0}, "on_each_pair's_order": {"agree": 9, "disagree": 0, "too_close_to_tell": 1}, "mean_difference": -0.11, "mean_absolute_difference_as_percent_of_the_mean_size": 1.4, "mean_absolute_difference_in_changes_between_members_as_percent_of_their_mean_size": 4.8}, "r²SCAN-D4 against ωB97M-V": {"on_each_member's_sign": {"agree": 5, "disagree": 0}, "on_each_pair's_order": {"agree": 9, "disagree": 0, "too_close_to_tell": 1}, "mean_difference": -0.358, "mean_absolute_difference_as_percent_of_the_mean_size": 4.7, "mean_absolute_difference_in_changes_between_members_as_percent_of_their_mean_size": 15.7}, "B2GP-PLYP-D3(BJ) against ωB97M-V": {"on_each_member's_sign": {"agree": 5, "disagree": 0}, "on_each_pair's_order": {"agree": 9, "disagree": 0, "too_close_to_tell": 1}, "mean_difference": 0.282, "mean_absolute_difference_as_percent_of_the_mean_size": 3.7, "mean_absolute_difference_in_changes_between_members_as_percent_of_their_mean_size": 34.9}, "CCSD(T) against ωB97M-V": {"on_each_member's_sign": {"agree": 3, "disagree": 0}, "on_each_pair's_order": {"agree": 2, "disagree": 0, "too_close_to_tell": 1}, "mean_difference": -0.0167, "mean_absolute_difference_as_percent_of_the_mean_size": 0.2, "mean_absolute_difference_in_changes_between_members_as_percent_of_their_mean_size": 8.9}}}, {"quantity": "the adiabatic ionisation energy, in eV", "methods_and_checks": ["Single points in PySCF, in a triple-zeta basis with diffuse functions (quadruple zeta for CCSD(T)), on ωB97X-D3(BJ) structures, with a shared spin–orbit shift and, unless the value is vertical, zero-point energy. A member may never have been made. Each ion has the lowest form that any start reached. Other isomers weren't searched for, and may lie lower. The check that follows covers only the members that are marked as within it. On 23 measured adiabatic ionisation energies of transition metals' compounds (small oxides, carbonyls, Cp compounds and three monofluorides), ωB97M-V is off by a mean of 0.22 eV (2.9%), which passes the limit of 5% that was set beforehand, as do its trends."], "members": [{"member": "Ni(MeCp)2 (X = MeCp, methylcyclopentadienyl)", "note": "It's within the check. In the reference determinant of B2GP-PLYP-D3(BJ), Ni(MeCp)2⁺ is a mixture of spins (⟨S²⟩ is 1.24, against 0.75 for a pure doublet), which makes B2GP-PLYP-D3(BJ) less sure.", "ωB97M-V": 6.29, "PBE0-D3(BJ)": 6.15, "r²SCAN-D4": 5.82, "B2GP-PLYP-D3(BJ)": 6.15}, {"member": "Ni(MeCp)(allyl) (X = allyl, allyl)", "note": "Ni(MeCp)(allyl)⁺ has 1 new C–C contact at a bonding distance (1.55 Å). So this value isn't comparable with an intact ion's. The methods disagree on the form of Ni(MeCp)(allyl)⁺: another is lower in PBE0-D3(BJ) and r²SCAN-D4, by up to 0.68 eV. In r²SCAN-D4 the adiabatic ionisation energy is above the vertical one, by up to 0.41 eV in electronic energy, which a method's own lowest structures and states couldn't give. These are single points on ωB97X-D3(BJ)'s, so at least one of the two values is poor there.", "ωB97M-V": 6.6, "PBE0-D3(BJ)": 6.62, "r²SCAN-D4": 7.17, "B2GP-PLYP-D3(BJ)": 7.08}, {"member": "Ni(MeCp)H (X = H)", "note": "In the reference determinant of CCSD(T), Ni(MeCp)H⁺ is a mixture of spins (⟨S²⟩ is 1.13, against 0.75 for a pure doublet), which makes CCSD(T) and B2GP-PLYP-D3(BJ) less sure.", "ωB97M-V": 7.67, "PBE0-D3(BJ)": 7.61, "r²SCAN-D4": 7.37, "B2GP-PLYP-D3(BJ)": 7.86, "CCSD(T)": 7.53}, {"member": "Ni(MeCp)F (X = F)", "note": "In ωB97M-V, Ni(MeCp)F⁺ is a mixture of spins (⟨S²⟩ is 1.17, against 0.75 for a pure doublet), and no energy is corrected for that.", "ωB97M-V": 8.31, "PBE0-D3(BJ)": 8.24, "r²SCAN-D4": 7.94, "B2GP-PLYP-D3(BJ)": 8.45, "CCSD(T)": 8.3}, {"member": "Ni(MeCp)(OH) (X = OH, hydroxo)", "note": "In ωB97M-V, Ni(MeCp)(OH)⁺ is a mixture of spins (⟨S²⟩ is 1.08, against 0.75 for a pure doublet), and no energy is corrected for that.", "ωB97M-V": 7.85, "PBE0-D3(BJ)": 7.74, "r²SCAN-D4": 7.37, "B2GP-PLYP-D3(BJ)": 8.01, "CCSD(T)": 7.75}], "agreement": {"margin": 0.05, "all methods": {"on_each_member's_sign": {"agree": 5, "disagree": 0}, "on_each_pair's_order": {"agree": 9, "disagree": 0, "too_close_to_tell": 1}}, "PBE0-D3(BJ) against ωB97M-V": {"on_each_member's_sign": {"agree": 5, "disagree": 0}, "on_each_pair's_order": {"agree": 10, "disagree": 0}, "mean_difference": -0.072, "mean_absolute_difference_as_percent_of_the_mean_size": 1.1, "mean_absolute_difference_in_changes_between_members_as_percent_of_their_mean_size": 7.0}, "r²SCAN-D4 against ωB97M-V": {"on_each_member's_sign": {"agree": 5, "disagree": 0}, "on_each_pair's_order": {"agree": 9, "disagree": 0, "too_close_to_tell": 1}, "mean_difference": -0.21, "mean_absolute_difference_as_percent_of_the_mean_size": 6.0, "mean_absolute_difference_in_changes_between_members_as_percent_of_their_mean_size": 42.9}, "B2GP-PLYP-D3(BJ) against ωB97M-V": {"on_each_member's_sign": {"agree": 5, "disagree": 0}, "on_each_pair's_order": {"agree": 10, "disagree": 0}, "mean_difference": 0.166, "mean_absolute_difference_as_percent_of_the_mean_size": 3.0, "mean_absolute_difference_in_changes_between_members_as_percent_of_their_mean_size": 24.4}, "CCSD(T) against ωB97M-V": {"on_each_member's_sign": {"agree": 3, "disagree": 0}, "on_each_pair's_order": {"agree": 3, "disagree": 0}, "mean_difference": -0.0833, "mean_absolute_difference_as_percent_of_the_mean_size": 1.0, "mean_absolute_difference_in_changes_between_members_as_percent_of_their_mean_size": 20.3}}}, {"quantity": "the adiabatic electron affinity, in eV", "methods_and_checks": ["Single points in PySCF, in a triple-zeta basis with diffuse functions (quadruple zeta for CCSD(T)), on ωB97X-D3(BJ) structures, with a shared spin–orbit shift and, unless the value is vertical, zero-point energy. A member may never have been made. Each ion has the lowest form that any start reached. Other isomers weren't searched for, and may lie lower. The check that follows covers only the members that are marked as within it. On 36 measured adiabatic electron affinities of transition metals' compounds (mostly oxides and carbonyls, with only two halides), ωB97M-V is off by a mean of 0.20 eV (9.8%), which passes the limit of 12% that was set beforehand, as do its trends."], "members": [{"member": "Ni(MeCp)2 (X = MeCp, methylcyclopentadienyl)", "ωB97M-V": 0.58, "PBE0-D3(BJ)": 0.51, "r²SCAN-D4": 0.43, "B2GP-PLYP-D3(BJ)": 1.15}, {"member": "Ni(MeCp)(allyl) (X = allyl, allyl)", "ωB97M-V": 0.44, "PBE0-D3(BJ)": 0.39, "r²SCAN-D4": 0.15, "B2GP-PLYP-D3(BJ)": 0.03}, {"member": "Ni(MeCp)H (X = H)", "note": "The double hybrid lies 0.61 eV outside the other functionals' range for this value. Either side may be wrong, as where one determinant describes a species badly.", "ωB97M-V": 1.22, "PBE0-D3(BJ)": 1.09, "r²SCAN-D4": 1.02, "B2GP-PLYP-D3(BJ)": 1.83, "CCSD(T)": 1.24}, {"member": "Ni(MeCp)F (X = F)", "note": "The double hybrid lies 0.65 eV outside the other functionals' range for this value. Either side may be wrong, as where one determinant describes a species badly.", "ωB97M-V": 1.16, "PBE0-D3(BJ)": 1.07, "r²SCAN-D4": 1.02, "B2GP-PLYP-D3(BJ)": 1.81, "CCSD(T)": 1.18}, {"member": "Ni(MeCp)(OH) (X = OH, hydroxo)", "note": "The double hybrid lies 0.64 eV outside the other functionals' range for this value. Either side may be wrong, as where one determinant describes a species badly.", "ωB97M-V": 1.0, "PBE0-D3(BJ)": 0.9, "r²SCAN-D4": 0.86, "B2GP-PLYP-D3(BJ)": 1.64, "CCSD(T)": 1.05}], "agreement": {"margin": 0.05, "all methods": {"on_each_member's_sign": {"agree": 4, "disagree": 0, "too_close_to_tell": 1}, "on_each_pair's_order": {"agree": 9, "disagree": 0, "too_close_to_tell": 1}}, "PBE0-D3(BJ) against ωB97M-V": {"on_each_member's_sign": {"agree": 5, "disagree": 0}, "on_each_pair's_order": {"agree": 9, "disagree": 0, "too_close_to_tell": 1}, "mean_difference": -0.088, "mean_absolute_difference_as_percent_of_the_mean_size": 10.0, "mean_absolute_difference_in_changes_between_members_as_percent_of_their_mean_size": 8.9}, "r²SCAN-D4 against ωB97M-V": {"on_each_member's_sign": {"agree": 5, "disagree": 0}, "on_each_pair's_order": {"agree": 9, "disagree": 0, "too_close_to_tell": 1}, "mean_difference": -0.184, "mean_absolute_difference_as_percent_of_the_mean_size": 20.9, "mean_absolute_difference_in_changes_between_members_as_percent_of_their_mean_size": 16.8}, "B2GP-PLYP-D3(BJ) against ωB97M-V": {"on_each_member's_sign": {"agree": 4, "disagree": 0, "too_close_to_tell": 1}, "on_each_pair's_order": {"agree": 9, "disagree": 0, "too_close_to_tell": 1}, "mean_difference": 0.412, "mean_absolute_difference_as_percent_of_the_mean_size": 65.5, "mean_absolute_difference_in_changes_between_members_as_percent_of_their_mean_size": 102.3}, "CCSD(T) against ωB97M-V": {"on_each_member's_sign": {"agree": 3, "disagree": 0}, "on_each_pair's_order": {"agree": 3, "disagree": 0}, "mean_difference": 0.03, "mean_absolute_difference_as_percent_of_the_mean_size": 2.7, "mean_absolute_difference_in_changes_between_members_as_percent_of_their_mean_size": 13.6}}}, {"quantity": "the peak of the total cross section for ionisation by electrons, in Å²", "methods_and_checks": ["The binary-encounter-Bethe (BEB) model, on PySCF's Hartree–Fock orbitals with its threshold moved to DFT's ionisation energy, or on G₀W₀'s levels from ωB97X-D3(BJ). Both have core potentials beyond Ne. On 1 measured peak cross section of a transition metal's compound, BEB on Hartree–Fock's levels is off by 0.30 Å² (2.0%), but that is too few to judge."], "members": [{"member": "Ni(MeCp)2 (X = MeCp, methylcyclopentadienyl)", "BEB on Hartree–Fock's levels": 29.0, "BEB on G₀W₀'s levels": 33.9}, {"member": "Ni(MeCp)(allyl) (X = allyl, allyl)", "BEB on Hartree–Fock's levels": 22.2, "BEB on G₀W₀'s levels": 27.5}, {"member": "Ni(MeCp)H (X = H)", "BEB on Hartree–Fock's levels": 15.9, "BEB on G₀W₀'s levels": 18.1}, {"member": "Ni(MeCp)F (X = F)", "BEB on Hartree–Fock's levels": 15.5, "BEB on G₀W₀'s levels": 18.2}, {"member": "Ni(MeCp)(OH) (X = OH, hydroxo)", "BEB on Hartree–Fock's levels": 16.7, "BEB on G₀W₀'s levels": 19.7}], "agreement": {"BEB on G₀W₀'s levels against BEB on Hartree–Fock's levels": {"on_each_member's_sign": {"agree": 5, "disagree": 0}, "on_each_pair's_order": {"agree": 9, "disagree": 1}, "mean_difference": 3.62, "mean_absolute_difference_as_percent_of_the_mean_size": 18.2, "mean_absolute_difference_in_changes_between_members_as_percent_of_their_mean_size": 25.2}}}, {"quantity": "the mean static electronic polarisability, in Å³", "methods_and_checks": ["ωB97M-V without its VV10 term, in PySCF, with all electrons in x2c-TZVPPall and diffuse functions. The polarisability is the electronic part alone, from the dipole in small static fields. The check that follows covers only the members that are marked as within it. On 16 measured polarisabilities (of hydrides, halides, three metallocenes and OsO4), ωB97M-V is off by a mean of 0.31 Å³ (3.6%), which passes the limit of 6% that was set beforehand, as do its trends."], "members": [{"member": "Ni(MeCp)2 (X = MeCp, methylcyclopentadienyl)", "ωB97M-V": 22.8}, {"member": "Ni(MeCp)(allyl) (X = allyl, allyl)", "ωB97M-V": 19.0}, {"member": "Ni(MeCp)H (X = H)", "ωB97M-V": 13.9}, {"member": "Ni(MeCp)F (X = F)", "ωB97M-V": 12.9}, {"member": "Ni(MeCp)(OH) (X = OH, hydroxo)", "ωB97M-V": 14.0}]}]}